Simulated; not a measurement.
{"property": "core-level binding energies and their shifts (XPS)", "surface": "hydroxylated α-Al₂O₃(0001), with 15.3 bridging OH per nm²", "species": "What this step leaves on the surface.", "step": "Neutral ligand's displacement, on hydroxylated α-Al₂O₃(0001), with 15.3 bridging OH per nm²: a surface O displaces CO from Ni(CO)₄", "equation": "Ni(CO)₄ → Ni(CO)₃* + CO", "notation": "A star marks what is bound to the surface. CO is carbonyl.", "molecules": ["Ni(CO)₄, tetracarbonylnickel", "CO, carbon monoxide"], "structure_from": "r²SCAN+rVV10 in our DFT code relaxed it, after a search with a learned potential. In that functional the step's energy is +0.35 eV, where a negative one is downhill. That doesn't show that the step occurs, and the product may have lower forms.", "series": ["Core levels after a step on several surfaces: a surface X displaces CO from Ni(CO)₄, changing the surface"], "slab": "The slab was cut from the bulk crystal, with 4 Al–O₃–Al layers, of which the lowest is held. Each outer Al was replaced by three H. Its back is bare and relaxed. Here its cell has 49 Al, 87 O, 21 H, Ni and 3 C in all, on 1.37 nm², which makes 0.73 of the added species per nm².", "definition": "A binding energy is the energy that takes one electron out of that atom's core shell, with the other electrons relaxed and the nuclei held, as in the main line of an X-ray photoelectron spectrum (XPS). It counts from the clean face's vacuum level, with the substrate's own lines held where they are on the clean face, as spectra are aligned in practice. A measured spectrum counts from the sample's Fermi level, and so lies several eV lower, so it's the distances between the lines here, the substrate's included, that compare with one. A shift is this line less the other, so that a positive one is a higher binding energy. Its initial-state part is the change in the depth of the shell's Kohn–Sham level without a hole, and its final-state part is the rest, which is negative where the hole is better screened. Satellites, multiplets and vibrations are left out.", "method": "Plane-wave PAW DFT in VASP 6.6.1, in r²SCAN, HSE06 and PBEsol, all on that one structure, with a cutoff of 450 eV, real-space projectors, Gaussian smearing of 0.05 eV, the Γ point, and the Coulomb kernel cut off across the vacuum. The PAW files are Al_GW, O, H, Ni and C. Each energy is the difference of two self-consistent total energies, with and without the hole (ΔSCF). The hole is spherical and has no spin, and the rest of the core is frozen. The runs have no spin. The electron leaves the slab. Our own classical correction turns the thin slab, with a hole in every cell, into a thick solid with one hole. It treats the hole as a charge in a layered dielectric (after Komsa and Pasquarello, Phys. Rev. Lett. 110, 095505, 2013), whose permittivity is the slab's own answer to a field in r²SCAN. With a hole the bands' fillings are held, with few or no empty bands, so VASP's warnings of too few bands and of their order are expected. The energy is minimised until a step gains under 3 meV, or for at most 16 steps (twice, if those still gain over 30), in PBEsol from the ground state's orbitals, and then in each other functional from the last one's. That aims at the state which grows out of the ground state, though where the hole pulls an empty level down, electrons can drift into it. Charges are Bader's, from critic2, and count the hole's own. They're only a rough guide to a shift, since a hole makes its atom's basin swell, and the border between two atoms of one element moves easily. So a species' gain of Bader electrons overstates what the hole draws from the slab, most of all where its atom is bonded to the surface. A bond here is a distance within about 0.4 Å of the sum of two covalent radii.", "scale": "The calculation gives only differences, so each functional is made to match one measured line of each element, which no shift depends on: Ni 2p3/2 at 852.8 eV from the Fermi level in NiAl (as given by Hsu et al., 1988), with HSE06 made to match r²SCAN on Ni(CO)4 gas instead; O 1s at 539.9 eV in H2O gas (as given by Ozaki et al., 2016); C 1s at 290.84 eV in CH4 gas (as given by Wang and Chong, 2025); Al 2p3/2 at 72.7 eV from the Fermi level in aluminium (as given by Preobrajenski et al., 2021), with HSE06 made to match r²SCAN on AlCl3 gas instead. ", "known_errors": "Our lab check was on OH, water and small molecules on oxides, half of them on TiO₂. r²SCAN missed 14 measured shifts between two lines of one element in one sample by 0.30 eV on average, or 11% of their mean size (HSE06 by 0.31 eV and PBEsol by 0.29 eV), and by 1.1 at most, and had the right sign in 14 of the 14 of 0.2 eV or more. It missed 4 distances between lines of unlike elements by 0.34 eV on average, or 0.16% (HSE06 by 0.26 eV and PBEsol by 0.53 eV), and by 0.5 at most. That met our own marks. It had no case like this one, with such a species on this sort of substrate, so these values' errors may be larger. A transition metal's own line in a compound is less sure: r²SCAN missed 6 measured shifts of Ti, Cr, Fe and Co between gases by 0.45 eV on average, or 18% (HSE06 by 0.30 eV). The scale of Ni and Al is set in a metallic crystal, and carries over to other materials less well. On such scales r²SCAN's binding energies of gases were off from measurements by -0.1 to +0.1 eV for Sn, -1.2 to -0.3 eV for Ti, -1.1 to -0.3 eV for Cr, +0.3 to +0.4 eV for Fe and +0.2 to +0.9 eV for Co (at most 0.3%), and no other element was tested. A distance between such a line and another element's has that error too, and shifts between like compounds should be surer. On the molecules by which we chose the PAW files, r²SCAN's shifts differed on average from those of all-electron PySCF, whose whole core relaxes, by 0.08 eV for Ni (8%; 3 molecules; 0.23 eV in the final-state part alone), 0.03 eV for O (2%; 8 molecules; 0.05 eV in the final-state part alone), 0.05 eV for C (1%; 10 molecules; 0.03 eV in the final-state part alone) and 0.15 eV for Al (6%; 6 molecules; 0.09 eV in the final-state part alone). In tests on a few insulators and semiconductors, a line moved by 0.03 eV on average and 0.16 at most with the holes twice as far apart, at the same coverage (21 holes, in PBEsol); by 0.03 eV on average and 0.10 at most with a thicker slab (9 holes, in PBEsol); by 0.01 eV on average and 0.08 at most with a finer k-mesh (15 holes, in PBEsol); by 0.03 eV on average and 0.13 at most with a cutoff of 600 eV and exact projectors (9 holes, in r²SCAN). Between our thin slabs of one compound, the distance of the substrate's own lines from each other varies by up to about 0.4 eV (0.7 in SrTiO₃). No shift of a surface species from a free molecule was checked against measurements, and such a one also has the error of the face's vacuum level. The lines are for this coverage, and include the field of the species in the other cells. In three PBEsol tests outside metals, a quarter of the coverage moved a line by 0.14 to 0.37 eV, or 14 to 27% of the species' change to the vacuum level. A line also depends on its structure: bonds 0.02 Å shorter moved one molecule's Hf 4f by 0.22 eV.", "substrate": {"about": "Its own lines are of a hole on one atom near the clean slab's middle, which is only 4 Å under its outermost atoms, moved by their initial-state shifts to the mean of that element's atoms there.", "binding_energy_eV": {"Al 2p3/2": {"r²SCAN": 77.52, "HSE06": 77.42, "PBEsol": 77.28}, "O 1s": {"r²SCAN": 534.24, "HSE06": 534.16, "PBEsol": 534.34}}, "standard_deviation_of_those_atoms'_levels_in_r²SCAN_eV": {"Al": 0.13, "O": 0.04}, "electronic_permittivity_in_the_slab's_middle_in_r²SCAN": 3.1, "change_of_the_vacuum_level_from_the_clean_face's_in_r²SCAN_eV": 0.73}, "lines": [{"line": "Ni 2p3/2", "atom": "Ni1", "which_is": "Ni in C3NiO3, bonded to 3 C, and to O of the surface", "atoms_like_it_with_itself": 1, "bond_lengths_ang": {"C": [1.77, 1.77, 1.78], "surface O": [2.12]}, "height_over_the_clean_face's_outermost_heavy_atom_ang": 2.2, "binding_energy_eV": {"r²SCAN": 859.27, "HSE06": 859.31, "PBEsol": 859.22}, "shifts": [{"from": "free Ni(CO)4's Ni bonded to 4 C", "eV": {"r²SCAN": -2.55, "HSE06": -2.51, "PBEsol": -2.55}, "initial-state_part_in_r²SCAN_eV": -1.81, "final-state_part_in_r²SCAN_eV": -0.74}], "in_r²SCAN": {"bader_charge_without_and_with_the_hole_e": [0.57, 0.68], "species'_gain_of_bader_electrons_with_the_hole": 0.14, "correction_for_the_hole's_images_already_included_eV": 2.56}}, {"line": "O 1s", "atom": "O2", "which_is": "O in C3NiO3, bonded to C", "atoms_like_it_with_itself": 3, "bond_lengths_ang": {"C": [1.15]}, "height_over_the_clean_face's_outermost_heavy_atom_ang": 3.0, "doubt": "Its energy was slow to settle, probably as electrons drifted into a level that the hole pulls down. So every functional's value may include some or all of that transfer, and a measured line may be split, or lie higher. ", "binding_energy_eV": {"r²SCAN": 538.14, "HSE06": 538.23, "PBEsol": 538.15}, "shifts": [{"from": "the substrate's own line", "eV": {"r²SCAN": 3.9, "HSE06": 4.08, "PBEsol": 3.8}, "initial-state_part_in_r²SCAN_eV": 3.73, "final-state_part_in_r²SCAN_eV": 0.17}, {"from": "free Ni(CO)4's O bonded to C", "eV": {"r²SCAN": -2.14, "HSE06": -2.07, "PBEsol": -2.17}, "initial-state_part_in_r²SCAN_eV": -1.14, "final-state_part_in_r²SCAN_eV": -1.0}], "in_r²SCAN": {"bader_charge_without_and_with_the_hole_e": [-1.16, -0.69], "species'_gain_of_bader_electrons_with_the_hole": 0.18, "range_of_the_like_atoms'_initial-state_shifts_from_this_one_eV": [-0.04, 0.11], "correction_for_the_hole's_images_already_included_eV": 2.54}}, {"line": "C 1s", "atom": "C3", "which_is": "C in C3NiO3, bonded to O and Ni", "atoms_like_it_with_itself": 3, "bond_lengths_ang": {"O": [1.15], "Ni": [1.78]}, "height_over_the_clean_face's_outermost_heavy_atom_ang": 2.6, "rerun": "So r²SCAN and HSE06 were run again from r²SCAN's own ground state, which stops sooner, with less of that transfer, and those are the values here. Where a transfer is real, the first value may be the better one. PBEsol's correction for the images takes the new dipole too. At first r²SCAN gave 291.70 eV.", "doubt": "Its energy was slow to settle, probably as electrons drifted into a level that the hole pulls down. So every functional's value may include some or all of that transfer, and a measured line may be split, or lie higher. ", "binding_energy_eV": {"r²SCAN": 291.81, "HSE06": 292.26, "PBEsol": 291.79}, "shifts": [{"from": "free Ni(CO)4's C bonded to O and Ni", "eV": {"r²SCAN": -2.21, "HSE06": -2.12, "PBEsol": -2.23}, "initial-state_part_in_r²SCAN_eV": -1.18, "final-state_part_in_r²SCAN_eV": -1.03}], "in_r²SCAN": {"bader_charge_without_and_with_the_hole_e": [0.96, 0.47], "species'_gain_of_bader_electrons_with_the_hole": 0.19, "range_of_the_like_atoms'_initial-state_shifts_from_this_one_eV": [0.0, 0.09], "correction_for_the_hole's_images_already_included_eV": 2.53}}, {"line": "O 1s", "atom": "O4", "which_is": "surface O bonded to H and 2 Al, and to Ni of the species", "atoms_like_it_with_itself": 1, "bond_lengths_ang": {"H": [0.98], "Al": [1.86, 2.02], "species Ni": [2.12]}, "hydrogen_bonds": ["donated to O, 2.09 Å from the H", "donated to O, 2.03 Å from the H"], "height_over_the_clean_face's_outermost_heavy_atom_ang": 0.1, "binding_energy_eV": {"r²SCAN": 535.82, "HSE06": 535.68, "PBEsol": 535.85}, "shifts": [{"from": "the substrate's own line", "eV": {"r²SCAN": 1.58, "HSE06": 1.52, "PBEsol": 1.51}, "initial-state_part_in_r²SCAN_eV": 1.3, "final-state_part_in_r²SCAN_eV": 0.28}], "in_r²SCAN": {"bader_charge_without_and_with_the_hole_e": [-1.47, -0.94], "correction_for_the_hole's_images_already_included_eV": 2.26}}], "agreement_of_the_functionals": {"shifts_whose_sign_they_agree_on": 5, "shifts_whose_sign_they_disagree_on": 0, "their_mean_span": "0.12 eV, or 5% of the shifts' mean size"}, "clean_face's_top_atoms'_binding_energies_in_r²SCAN_eV": ["O bonded to H and 2 Al, 0.0 Å deep: 535.89", "O bonded to 4 Al, 2.2 Å deep: 534.48"], "structure": {"about": "In Å, with z along the outward normal. The atoms with lines are numbered, and the rest of the species and the slab's nearest atoms follow.", "cell_ang": [[12.576, 0.0, 0.0], [-6.288, 10.891, 0.0], [0.0, 0.0, 21.0]], "atoms": ["Ni1 0.00 0.00 0.00", "O2 -1.70 -2.21 0.86", "C3 -1.06 -1.36 0.44", "O4 0.15 0.04 -2.11", "C 1.67 -0.21 0.55", "O 2.72 -0.32 1.00", "C -0.59 1.52 0.69", "O -0.91 2.41 1.34", "H 0.90 0.67 -2.20", "Al 0.52 -1.50 -3.08", "Al -1.29 0.57 -3.43", "H -1.24 1.81 -1.35", "H 3.37 0.21 -1.37", "H -2.32 -0.10 -1.33", "H 2.26 -1.80 -1.33", "H -0.19 -2.95 -1.38", "O -1.54 2.05 -2.24", "O -2.44 -0.39 -2.23", "O -0.86 -1.02 -4.31", "O 1.63 -0.54 -4.32", "O -0.60 -2.62 -2.19", "O -0.10 1.71 -4.33", "O 2.06 -1.97 -2.25", "O 1.15 2.69 -2.24", "O 2.98 0.49 -2.20", "H 1.32 2.90 -1.32", "H -2.74 -2.47 -2.14", "Al -0.39 3.18 -3.08", "H -1.39 -4.81 -1.32", "Al 1.43 1.09 -5.19", "Al 3.23 -0.99 -3.41"]}, "run_times": ["the ground state of a slab in VASP, in PBEsol and then r²SCAN and then HSE06, with its answer to a field (161 atoms): 2,102 s on 16 vCPUs (AMD EPYC).", "a core hole of a slab in VASP, in PBEsol and then r²SCAN and then HSE06, 4 runs (161 atoms): 1,010 to 2,032 s each on 16 vCPUs (AMD EPYC, Intel Xeon).", "a core hole of a slab in VASP, in r²SCAN and then HSE06 (161 atoms): 1,255 s on 16 vCPUs (AMD EPYC)."]}